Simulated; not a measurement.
{"formula": "YPt9In2", "space_group": "P4/mmm", "property": "Bader charges", "method": {"name": "r²SCAN, with Bader's analysis of the density", "program": "our DFT code", "known_error": "In our tests on over 100 crystals, our DFT code's and VASP's mean charges of an element differed by 0.01 e in the median, and by about 0.3 e at most, in perchlorates, where our DFT code's match a calculation with all the electrons."}, "notes": ["Sites are numbered by element in the order of the structure's list, and are given only where an element's atoms differ by 0.05 e or more.", "A Bader charge is not an oxidation state: in a salt it's usually smaller, and in an alloy it also counts how the atoms share the space.", "Our own script averages the atoms' charges, and gives any maximum of the density on a bond between two like atoms of a non-metal or metalloid to those atoms.", "Electrons between the atoms, as in an electride, count as an atom's unless the density has a maximum there.", "The values leave out spin–orbit coupling."], "structure": {"cell": {"a": 4.049, "c": 12.085}, "sites": [["Y", "1a", 0, 0, 0], ["Pt", "1c", 0.5, 0.5, 0], ["Pt", "2e", 0, 0.5, 0.5], ["Pt", "2h", 0.5, 0.5, 0.3361], ["Pt", "4i", 0, 0.5, 0.172], ["In", "2g", 0, 0, 0.3369]], "relaxed_in": "r²SCAN", "starting_structure": "a calculated one from the Alexandria database"}, "values": {"mean_charges_e": {"Y": 1.8, "Pt": -0.45, "In": 1.13}, "charges_of_unlike_sites_e": {"Pt1": -0.59, "Pt2": -0.39, "Pt3": -0.37, "Pt4": -0.49}, "mean_basin_volumes_Å3": {"Y": 12.0, "Pt": 17.8, "In": 12.8}}, "ground_state": {"method": "r²SCAN", "program": "our DFT code", "energy_above_hull_meV_per_atom": 1, "magnetic_order": "none"}, "repeats": [{"of": "Bader's analysis", "report": ["The program critic2 divided VASP's r²SCAN density of our DFT code's structure among the atoms by Bader's method.", "Bader charges, in e, as each element's mean: Y +1.79, Pt −0.45 and In +1.14.", "Where an element's atoms differ, their charges by site are: Pt1 −0.59, Pt2 −0.39, Pt3 −0.37 and Pt4 −0.49."]}], "run_times": {"this_property": ["Our DFT code, r²SCAN single point with Bader charges (12 atoms, 432 k-points): 29 s on 4 vCPUs (AMD EPYC)."]}}